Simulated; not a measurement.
{"formula": "RbNdMnTe3", "space_group": "Cmcm", "property": "relaxed structure and formation energy", "method": {"name": "r²SCAN+rVV10", "program": "our DFT code"}, "notes": ["A learned potential took the relaxation's first steps, and DFT finished it. No distortion of lower symmetry was looked for, except any that an order of spins or orbitals brings, so the crystal may be unstable against one.", "The values with spin–orbit coupling rest on a further run, with no atom moved and the spins started along c. All the others leave it out. In our tests on six compounds, our DFT code and VASP differed by 0.01 eV per atom on average in the coupling's effect on the formation energy.", "The hull is built from a list of measured and predicted phases of these elements, in the same method. Most of those were relaxed by a learned potential and then loosely by DFT, which in a few left the potential's cell as it was.", "A label such as Te1 counts that element's sites, in the structure's order.", "Our list of phases has no other structure of this formula, so none was compared.", "Nd is calculated as trivalent, with its 4f electrons held in the core, so their moment and levels are left out. Its PAW file is pslibrary's, regenerated with an added f projector that was set by agreement with VASP.", "Holding 4f in the core leaves false steps in formation energy from one lanthanide to the next. The energy above the hull mostly cancels these steps. A frozen 4f shell overstates the lanthanides' contraction. In our r²SCAN tests against measured cells, insulators' volumes were typically 2% too large with Pr or Nd and 1 to 2% too small with Dy to Tm, against 0.5% too large with Y, La or Lu.", "Its gap is called direct or indirect in the zone of the magnetic cell, which is twice as large as the crystal's primitive cell and folds its bands.", "Without a U, the gap in r²SCAN+rVV10 of a compound with moments on an open d shell can be several times too narrow.", "With spin–orbit coupling a gap in r²SCAN+rVV10 is usually too narrow, so it needn't be nearer the real one than the gap without.", "Its values with spin–orbit coupling are our DFT code's without it, plus the changes that VASP finds in r²SCAN, since our DFT code can't add it with our PAW files that hold 4f electrons in the core.", "r²SCAN+rVV10 can choose the wrong magnetic order, or give one to a crystal that really has none."], "structure": {"cell": {"a": 4.509, "b": 15.88, "c": 11.973}, "sites": [["Rb", "4c", 0, 0.2544, 0.25], ["Nd", "4a", 0, 0, 0], ["Mn", "4c", 0, 0.5381, 0.25], ["Te", "4c", 0, 0.9353, 0.25], ["Te", "8f", 0, 0.3676, 0.5625]], "relaxed_in": "r²SCAN+rVV10", "before_relaxation": {"source": "a calculated one, made by putting other elements into a structure from the Materials Project or the Crystallography Open Database and relaxing it with the learned potential PET-OMat", "space_group": "Cmcm", "cell": {"a": 4.556, "b": 16.559, "c": 12.052}, "sites": [["Rb", "4c", 0, 0.253, 0.25], ["Nd", "4a", 0, 0, 0], ["Mn", "4c", 0, 0.5345, 0.25], ["Te", "4c", 0, 0.9357, 0.25], ["Te", "8f", 0, 0.374, 0.5655]]}}, "values": {"formation_energy_eV_per_atom": -1.31, "energy_above_hull_meV_per_atom": 2, "band_gap_eV": 1.65, "gap_is_direct": false, "least_direct_gap_eV": 1.71, "density_g_per_cm3": 5.17, "volume_Å3_per_atom": 35.72, "magnetic_order_without_4f_moments": "antiferromagnetic", "kind_of_order_is_decided_in_this_method": true, "net_moment_without_4f_moments_μB_per_formula_unit": 0.0, "formation_energy_with_spin_orbit_eV_per_atom": -1.298, "band_gap_with_spin_orbit_eV": 1.45, "dimensions_of_bonding": 3, "is_polar": false, "nearest_neighbours_Å": {"Mn–Te": 2.7, "Nd–Te": 3.16, "Rb–Te": 3.65}, "neighbours": {"Rb": "8 Te (2 at 3.65, 4 at 3.73 and 2 at 4.15 Å) and 2 Mn at 4.11 Å", "Nd": "6 Te (2 at 3.16 and 4 at 3.17 Å) [NdTe₆ octahedron]", "Mn": "4 Te (2 at 2.70 and 2 at 2.78 Å) [MnTe₄ tetrahedron]", "Te1": "2 Mn at 2.78 Å (108° apart), 2 Nd at 3.16 Å and 2 Rb at 3.65 Å", "Te2": "1 Mn at 2.70 Å, 2 Nd at 3.17 Å and 3 Rb (2 at 3.73 and 1 at 4.15 Å)"}, "shortest_distances_of_other_pairs_Å": {"Nd–Mn": 3.8}, "lowest_mixture_of_other_formulas": [{"formula": "Rb2Mn3Te4", "space_group": "Ibam", "share_of_atoms": 0.5, "formation_energy_eV_per_atom": -0.913, "structure_is_from": "the Materials Project"}, {"formula": "Nd2Te3", "space_group": "Pnma", "share_of_atoms": 0.278, "formation_energy_eV_per_atom": -1.743, "structure_is_from": "the Materials Project"}, {"formula": "RbNdTe2", "space_group": "R-3m", "share_of_atoms": 0.222, "formation_energy_eV_per_atom": -1.672, "structure_is_from": "the Materials Project"}], "energy_above_that_mixture_meV_per_atom": 2}, "notes_on_the_results": {"notes": ["Through its 6 Te, Nd shares edges with 2 Nd and 4 Mn, and corners with 2 Nd (Nd–Te–Nd 142°). Through its 4 Te, Mn shares edges with 4 Nd, and corners with 2 Mn (Mn–Te–Mn 108°). That count leaves out Rb.", "The formation energy is relative to bcc Rb, double hcp Nd, antiferromagnetic δ-Mn (lower in r²SCAN+rVV10 than its usual form) and trigonal Te.", "The relaxed crystal is itself among the listed phases, one from OQMD.", "In VASP's r²SCAN, the gap with spin–orbit coupling is 1.48 eV, against 1.68 eV without it. Its band edges weren't searched for again with spin–orbit coupling, so its gap with that may be too wide."], "on_the_method": {"known_error": "On compounds with a large volume per atom in our tests, it missed measured formation enthalpies by 0.06 eV per atom and volumes by 1.7% on average. Its competing phases and elements may have used any of our builds. Put on one zero, their energies agreed within 0.13 meV per atom in nine of ten, but about one magnetic run in fifty ended in another state."}}, "run_times": {"relaxation_and_ground_state": ["The learned potential PET-OMat, first guess at the structure, which DFT may not use (12 atoms): 7 s on 4 vCPUs (AMD EPYC).", "Our DFT code, r²SCAN+rVV10 single point, 4 runs (12 atoms, spin-polarised): from 11 s to 13 s (both of those: 48 k-points, light settings) on 4 vCPUs (AMD EPYC), summing to 49 s.", "Our DFT code, r²SCAN+rVV10 single point, 8 runs (spin-polarised): from 17 s (12 atoms, 96 k-points) to 65 s (24 atoms, 24 k-points, light settings) on 16 vCPUs (Intel Xeon), summing to 3.7 min.", "Our DFT code, r²SCAN+rVV10 relaxation, 4 runs (spin-polarised): from 46 s (12 atoms, 81 k-points, 7 steps) to 57 s (12 atoms, 96 k-points, 2 steps) on 16 vCPUs (Intel Xeon), summing to 3.4 min.", "Our DFT code, r²SCAN+rVV10 single point with band energies, 2 runs (24 atoms, 48 k-points, spin-polarised): 87 s (bands at 15 k-points) and 2.3 min (bands at 62 k-points) on 16 vCPUs (Intel Xeon)."]}}